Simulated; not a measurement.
{"formula": "Sr3CaS4", "space_group": "P4/mmm", "property": "refractive index and optical absorption", "method": {"name": "r²SCAN+rVV10 by independent particles, moved to HSE06's gap, without excitons, local fields, phonons or spin–orbit coupling", "program": "dft", "known_error": "In our tests on 54 crystals with direct gaps over 1.2 eV, it missed the refractive index measured below the gap by 3% on average, while Abbe numbers were about a quarter too high, and absorption near the edge was often only half the measured."}, "notes": ["The onsets share the error of HSE06's gap. In our tests on 150 semiconductors to which it gave 1 to 4 eV, HSE06 missed the measured gap by 0.3 eV on average, and was up to about 1 eV too narrow in ionic ones.", "The remaining notes are on the crystal's structure and ground state.", "The gap in r²SCAN+rVV10 is typically 20 to 30% too narrow, by our tests."], "structure": {"cell": {"a": 4.203, "c": 11.861}, "sites": [["Sr", "1a", 0, 0, 0], ["Sr", "2h", 0.5, 0.5, 0.2536], ["Ca", "1b", 0, 0, 0.5], ["S", "1c", 0.5, 0.5, 0], ["S", "1d", 0.5, 0.5, 0.5], ["S", "2g", 0, 0, 0.2566]], "relaxed_in": "r²SCAN+rVV10", "starting_structure": "a calculated one from the Open Quantum Materials Database"}, "values": {"refractive_index_at_long_wavelengths": 2.09, "electronic_permittivity": 4.37, "refractive_index_at_589_nm": 2.17, "birefringence_at_long_wavelengths": 0.002, "birefringence_at_589_nm": 0.002, "abbe_number": 19, "onset_of_direct_absorption_at_1_per_μm_eV": 3.9, "onset_above_band_gap_eV": 0.49, "onset_of_direct_absorption_at_10_per_μm_eV": 4.1, "direct_absorption_at_589_nm_per_μm": 0, "efficiency_of_an_ideal_solar_cell_0.5_μm_thick_by_direct_absorption_percent": 0.1}, "ground_state": {"method": "r²SCAN+rVV10", "program": "dft", "energy_above_hull_meV_per_atom": 19, "magnetic_order": "none"}, "notes_on_the_results": {"notes": ["Every transition is moved up by 0.60 eV, which makes the least direct gap 3.41 eV, as in HSE06. That is also its band gap.", "The transition across r²SCAN+rVV10's least direct gap, at Γ, is weak: its Kane energy 2|p|²/m is 0.03 eV, as a mean over polarisations (0.05 across c and 0.00 along c). That is summed over the 3 transitions within about 0.03 eV of the lowest. The first transition at that point whose mean Kane energy is 1 eV or more lies 0.60 eV higher.", "Direct absorption that is under 1 per μm, but can still matter in a thick piece, begins at the least direct gap of 3.41 eV.", "The polarisations' onsets lie close together: their spread, from where one reaches 1 per μm to where all do, is 0.05 eV.", "Up to 10 eV, the mean ε₂, smoothed by 0.1 eV, has peaks of 6.3 at 7.3 eV and 6.5 at 8.3 eV."]}, "run_times": {"this_property": ["HSE06 single point with band energies (8 atoms, 50 k-points, bands at 2 k-points): 11 s on 16 vCPUs (AMD EPYC).", "r²SCAN+rVV10 single point with independent-particle optics (8 atoms, 100 k-points, 50-point k-mesh for the optics, 91 bands, k·p interpolation between the k-points): 45 s on 4 vCPUs (AMD EPYC).", "r²SCAN+rVV10 single point with independent-particle optics (8 atoms, 100 k-points, 1 k-point for the optics, 37 empty bands): 14 s on 4 vCPUs (AMD EPYC).", "Together these used 6.9 vCPU-minutes."]}}